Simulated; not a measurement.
{"property": "core-level binding energies and their shifts (XPS)", "surface": "bare RuAl(110)", "species": "MeSH (methanethiol), adsorbed whole. Its S is bonded to 2 Ru of the surface.", "structure_from": "r²SCAN+rVV10 in our DFT code relaxed it, after a search with a learned potential. It's the lowest structure found in which the adsorbate stays whole, but the search also met a lower product of a reaction. In that functional it lies at -1.74 eV from the clean slab and the free adsorbate.", "series": ["Core levels after adsorption of H2S and the thiols, RSH, on bare RuAl(110), changing the group R", "Core levels after adsorption of MeSH on bare silicides and aluminides, changing the compound"], "slab": "The slab was cut from the bulk crystal, with 4 atomic layers. The lowest 2 are held at the bulk's places. Here its cell has 32 Ru, 32 Al, C, S and 4 H in all, on 1.00 nm², which makes 1.00 of the added species per nm².", "definition": "A binding energy is the energy that takes one electron out of that atom's core shell, with the other electrons relaxed and the nuclei held, as in the main line of an X-ray photoelectron spectrum (XPS). It counts from the Fermi level. For a shift from a gas, the clean face's work function is added. A shift is this line less the other, so that a positive one is a higher binding energy. Its initial-state part is the change in the depth of the shell's Kohn–Sham level without a hole, and its final-state part is the rest, which is negative where the hole is better screened. Satellites, multiplets and vibrations are left out.", "method": "Plane-wave PAW DFT in VASP 6.6.1, in r²SCAN, RPBE and PBEsol, all on that one structure, with a cutoff of 450 eV, real-space projectors, Gaussian smearing of 0.15 eV, a Γ-centred 3×3 mesh, and the Coulomb kernel cut off across the vacuum. The PAW files are Ru, Al_GW, C, S_GW and H. Each energy is the difference of two self-consistent total energies, with and without the hole (ΔSCF). The hole is spherical and has no spin, and the rest of the core is frozen. The runs have no spin. The electron goes to the Fermi level. Our own classical correction, for a charge and its mirror image with the calculated dipole, takes out the repulsion of the hole's periodic images. Charges are Bader's, from critic2, and count the hole's own. They're only a rough guide to a shift, since a hole makes its atom's basin swell, and the border between two atoms of one element moves easily. So a species' gain of Bader electrons overstates what the hole draws from the slab, most of all where its atom is bonded to the surface. A bond here is a distance within about 0.4 Å of the sum of two covalent radii.", "scale": "The calculation gives only differences, so each functional is made to match one measured line of each element, which no shift depends on: S 2p3/2 at 170.2 eV in H2S gas (as given by Jolly, 1980); C 1s at 290.84 eV in CH4 gas (as given by Wang and Chong, 2025); Ru 3d5/2 at 280 eV from the Fermi level in ruthenium (as given by the X-Ray Data Booklet); Al 2p3/2 at 72.7 eV from the Fermi level in aluminium (as given by Preobrajenski et al., 2021).", "known_errors": "Our lab check was on faces of metals, clean and with atoms or small molecules. r²SCAN missed 19 measured shifts of the substrate's own top atoms by 0.07 eV on average, or 20% of their mean size (RPBE by 0.06 eV and PBEsol by 0.06 eV), and by 0.1 at most, and had the right sign in 15 of the 15 of 0.2 eV or more. It missed 34 binding energies by 0.20 eV on average, or 0.05% (RPBE by 0.26 eV and PBEsol by 0.27 eV), and by 0.7 at most. In a change of those from one species or surface to another it missed by 0.29 eV, or 23% of the changes' mean size. That met our own marks. It had no case like this one, with such a species on this sort of substrate, so these values' errors may be larger. The scale of Ru and Al is set in a metallic crystal, and carries over to other materials less well. On such scales r²SCAN's binding energies of gases were off from measurements by -0.1 to +0.1 eV for Sn, -1.2 to -0.3 eV for Ti, -1.1 to -0.3 eV for Cr, +0.3 to +0.4 eV for Fe and +0.2 to +0.9 eV for Co (at most 0.3%), and no other element was tested. A distance between such a line and another element's has that error too, and shifts between like compounds should be surer. On the molecules by which we chose the PAW files, r²SCAN's shifts differed on average from those of all-electron PySCF, whose whole core relaxes, by 0.29 eV for S (6%; 6 molecules; 0.05 eV in the final-state part alone), 0.05 eV for C (1%; 10 molecules; 0.03 eV in the final-state part alone), 0.34 eV for Ru (5%; 3 molecules; 0.07 eV in the final-state part alone) and 0.15 eV for Al (6%; 6 molecules; 0.09 eV in the final-state part alone). In tests on Al, Cu or Ru, a line moved by 0.02 eV on average and 0.07 at most with the holes twice as far apart, at the same coverage (6 holes, in PBEsol); by 0.01 eV on average and 0.02 at most with a finer k-mesh (6 holes, in PBEsol); by 0.04 eV on average and 0.14 at most with a cutoff of 600 eV and exact projectors (6 holes, in r²SCAN). At the top of a tall species the holes' distance moved one by 0.11 eV. No thicker slab of a metal was tested. No shift of a surface species from a free molecule was checked against measurements, and such a one also has the error of the face's vacuum level. The lines are for this coverage, and include the field of the species in the other cells. In three PBEsol tests outside metals, a quarter of the coverage moved a line by 0.14 to 0.37 eV, or 14 to 27% of the species' change to the vacuum level. A line also depends on its structure: bonds 0.02 Å shorter moved one molecule's Hf 4f by 0.22 eV.", "substrate": {"about": "Its own lines are of a hole in a supercell of 128 atoms of the bulk crystal, at the slab's calculated lattice. The scales' crystals have lattices of their own, so even a pure metal's line can differ a little from the one that sets its scale.", "binding_energy_eV": {"Ru 3d5/2": {"r²SCAN": 278.67, "RPBE": 278.71, "PBEsol": 278.68}, "Al 2p3/2": {"r²SCAN": 71.62, "RPBE": 71.71, "PBEsol": 71.67}}, "clean_face's_work_function_eV": {"r²SCAN": 4.75, "RPBE": 4.58, "PBEsol": 4.8}, "work_function_with_the_species_in_r²SCAN_eV": 3.88}, "lines": [{"line": "S 2p3/2", "atom": "S1", "which_is": "S in MeSH, bonded to H and C, and to 2 Ru of the surface", "atoms_like_it_with_itself": 1, "bond_lengths_ang": {"H": [1.36], "C": [1.83], "surface Ru": [2.3, 2.3]}, "height_over_the_clean_face's_outermost_heavy_atom_ang": 1.9, "binding_energy_eV": {"r²SCAN": 164.23, "RPBE": 164.19, "PBEsol": 164.2}, "shifts": [{"from": "free MeSH's S bonded to H and C", "eV": {"r²SCAN": -0.48, "RPBE": -0.68, "PBEsol": -0.51}, "initial-state_part_in_r²SCAN_eV": 3.07, "final-state_part_in_r²SCAN_eV": -3.55}], "in_r²SCAN": {"bader_charge_without_and_with_the_hole_e": [-0.08, -0.28], "species'_gain_of_bader_electrons_with_the_hole": 0.83, "correction_for_the_hole's_images_already_included_eV": 0.0}}, {"line": "C 1s", "atom": "C2", "which_is": "C in MeSH, bonded to 3 H and S", "atoms_like_it_with_itself": 1, "bond_lengths_ang": {"H": [1.09, 1.09, 1.09], "S": [1.83]}, "height_over_the_clean_face's_outermost_heavy_atom_ang": 3.3, "binding_energy_eV": {"r²SCAN": 285.01, "RPBE": 284.99, "PBEsol": 284.98}, "shifts": [{"from": "free MeSH's C bonded to 3 H and S", "eV": {"r²SCAN": -1.84, "RPBE": -1.97, "PBEsol": -1.83}, "initial-state_part_in_r²SCAN_eV": 1.11, "final-state_part_in_r²SCAN_eV": -2.95}], "in_r²SCAN": {"bader_charge_without_and_with_the_hole_e": [-0.1, -1.11], "species'_gain_of_bader_electrons_with_the_hole": 0.7, "correction_for_the_hole's_images_already_included_eV": -0.05}}, {"line": "Ru 3d5/2", "atom": "Ru3", "which_is": "surface Ru bonded to 6 Al and 4 Ru, and to S of the species", "atoms_like_it_with_itself": 2, "bond_lengths_ang": {"Al": [2.58, 2.58, 2.62, 2.63, 2.63, 2.71], "Ru": [2.93, 2.97, 3.07, 3.08], "species S": [2.3]}, "height_over_the_clean_face's_outermost_heavy_atom_ang": 0.1, "binding_energy_eV": {"r²SCAN": 278.89, "RPBE": 278.91, "PBEsol": 278.88}, "shifts": [{"from": "the substrate's own line", "eV": {"r²SCAN": 0.23, "RPBE": 0.2, "PBEsol": 0.2}, "initial-state_part_in_r²SCAN_eV": 0.3, "final-state_part_in_r²SCAN_eV": -0.07}], "in_r²SCAN": {"bader_charge_without_and_with_the_hole_e": [-1.53, -1.41], "correction_for_the_hole's_images_already_included_eV": 0.0}}], "agreement_of_the_functionals": {"shifts_whose_sign_they_agree_on": 3, "shifts_whose_sign_they_disagree_on": 0, "their_mean_span": "0.12 eV, or 15% of the shifts' mean size"}, "clean_face's_top_atoms'_binding_energies_in_r²SCAN_eV": ["Ru bonded to 6 Al and 4 Ru, 0.0 Å deep: 278.53", "Ru bonded to 8 Al and 6 Ru, 2.1 Å deep: 278.81"], "structure": {"about": "In Å, with z along the outward normal. The atoms with lines are numbered, and the rest of the species and the slab's nearest atoms follow.", "cell_ang": [[11.907, 0.0, 0.0], [-5.954, 8.42, 0.0], [0.0, 0.0, 21.0]], "atoms": ["S1 0.00 0.00 0.00", "C2 -0.01 -1.23 1.35", "Ru3 1.46 -0.01 -1.77", "H -0.91 -1.09 1.94", "H -0.02 -2.21 0.88", "H 0.89 -1.10 1.94", "H 0.01 1.06 0.85", "Ru -1.46 -0.01 -1.77", "Al 2.95 -2.11 -1.90", "Al 2.95 2.10 -1.90", "Al 0.00 -2.18 -2.01", "Al 0.00 -0.01 -3.95", "Al 0.00 2.16 -2.00", "Al 2.97 -0.01 -4.02", "Ru 4.43 0.00 -1.92", "Ru 1.50 -2.11 -4.01", "Ru 1.49 2.09 -4.01"]}, "run_times": ["the ground state of a slab in VASP, in PBEsol and then RPBE and then r²SCAN (70 atoms): 732 s on 16 vCPUs (Intel Xeon).", "a core hole of a slab in VASP, in PBEsol and then RPBE and then r²SCAN, 3 runs (70 atoms): 817 to 899 s each on 16 vCPUs (AMD EPYC, Intel Xeon)."]}